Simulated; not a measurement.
{"formula": "C11H10Cl2N4OZn", "space_group": "Fdd2", "property": "spin–orbit splittings at the band edges", "method": {"name": "r²SCAN with spin–orbit coupling", "program": "dft", "known_error": "In our tests on 11 semiconductors with no atom heavier than tellurium, r²SCAN's split-off energies were typically 5% under the measured ones (in Carrier and Wei, arXiv:cond-mat/0403409), while its gaps are usually too narrow, and its spin splittings have had only one test against measurement (Sakano et al., arXiv:1205.3005)."}, "notes": ["The bands, and so the gap, were made self-consistent with spin–orbit coupling, with no atom moved.", "Coordinates of k are in the reciprocal axes of the conventional cell.", "The remaining notes are on the crystal's structure and ground state.", "The gap in r²SCAN+rVV10 is typically 20 to 30% too narrow, by our tests."], "structure": {"cell": {"a": 9.725, "b": 17.949, "c": 15.838}, "sites": [["Zn", "8a", 0, 0, 0.0029], ["C", "8a", 0, 0, 0.3195], ["C", "16b", 0.0165, 0.3806, 0.0334], ["C", "16b", 0.0312, 0.1881, 0.5616], ["C", "16b", 0.0355, 0.2781, 0.1293], ["C", "16b", 0.0656, 0.1284, 0.8937], ["C", "16b", 0.1254, 0.4142, 0.0753], ["O", "8a", 0, 0, 0.3967], ["N", "16b", 0.1073, 0.4727, 0.7723], ["N", "16b", 0.1097, 0.0611, 0.9192], ["H", "16b", 0.0186, 0.3475, 0.4294], ["H", "16b", 0.0046, 0.2236, 0.1518], ["H", "16b", 0.0311, 0.0919, 0.48], ["H", "16b", 0.0897, 0.4577, 0.7112], ["H", "16b", 0.0866, 0.2182, 0.8058], ["Cl", "16b", 0.1165, 0.172, 0.3247]], "relaxed_in": "r²SCAN+rVV10", "starting_structure": "a measured one from the Crystallography Open Database"}, "values": {"r²SCAN_gap_without_the_coupling_eV": 3.61, "r²SCAN_gap_with_the_coupling_eV": 3.61, "valence_top_at": "near k = (0.06, 0.94, 1)", "conduction_bottom_at": "near k = (0, 0.5, 0)", "valence_spin_splitting_meV": 0, "conduction_spin_splitting_meV": 0, "conduction_spin_splitting_coefficient_α_eV_Å": "under 0.05"}, "ground_state": {"method": "r²SCAN+rVV10", "program": "dft", "energy_above_hull_meV_per_atom": 191, "magnetic_order": "none"}, "notes_on_the_results": {"notes": ["Without the coupling, neither edge is a threefold level that lies clear of the other bands, so no split-off energy is given.", "Spins at the valence edge: the band's two branches lie within 1 meV of each other. The edge lies 0.041 Å⁻¹ from the zone-boundary point k = (0, 1, 1), where time reversal makes them meet, and 1.7 meV higher than the band there. That is more than the splitting, so the edge has been moved by something else, and no linear coefficient describes it.", "Spins at the conduction edge: the band's two branches lie within 1 meV of each other. Near Γ they have no splitting that is linear in k, or one with a coefficient under 0.05 eV Å."]}, "run_times": {"this_property": ["r²SCAN single point (58 atoms, 16 k-points): 39 s on 4 vCPUs (AMD EPYC).", "r²SCAN single point (58 atoms, 4×4×4 k-mesh): 20 s on 16 vCPUs (AMD EPYC).", "r²SCAN single point with band energies, 5 runs (58 atoms, 16 k-points): from 18 s (bands at 13 k-points) to 39 s (bands at 49 k-points) on 16 vCPUs (AMD EPYC), summing to 2.1 min.", "r²SCAN+SOC single point with band energies (58 atoms, 16 k-points, with a search for the band edges over many further k-points): 2.6 min on 16 vCPUs (AMD EPYC).", "Together these used 83 vCPU-minutes."]}}